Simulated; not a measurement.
{"defect": "La in place of Hf", "place": "9.4 Å from the electrode's outer plane at interface 2, in the amorphous HfO₂", "stack": "amorphous HfO₂ between Ru(0001) electrodes", "series": ["La in place of the oxide's cation, in a stack of amorphous HfO₂ between Ru(0001) electrodes, by its depth", "Impurities in place of the oxide's cation in the middle of the oxide, in a stack of amorphous HfO₂ between Ru(0001) electrodes, by the element", "La in place of the oxide's cation in the middle of the oxide, for amorphous HfO₂ between electrodes, by the electrode"], "model": "The clean cell has 204 atoms and an area of 95 Å², with sides of 9.8 and 9.8 Å. It repeats the electrode and the oxide with no vacuum, so it's a shorted capacitor with two interfaces, whose outer planes of metal are 19.0 Å apart. The electrode is 5 atomic planes of hcp Ru(0001). It has r²SCAN's lattice. The oxide has its exact formula, with no further oxygen for the electrode. So thin a glass lies partly in layers along the electrodes. The learned potential PET-MAD melted the oxide and cooled it over 19 ps to its bulk's density, with springs that kept the electrode whole and the layers from mixing. r²SCAN took the lowest of 2 such stacks, tried 14 local disturbances on it (none of the last round lowered it by over 0.06 eV), and relaxed its atoms and period. It is one model, and a real interface has many structures. A barrier comes from a straight line through the oxide's inner potentials, extended towards the metal, though in a glass they can bend. ", "method": "Plane-wave PAW DFT, with waves that fade out about a cutoff of 510 eV and end at 561, a shifted 2×2×1 k-mesh and 0.2 eV of Gaussian smearing, extrapolated to none. The meta-GGA r²SCAN and the screened hybrid HSE06 each relaxed all the atoms, and the meta-GGA LAK is a single point on r²SCAN's structures. Each functional's last run had a search for lower electronic states, and a free spin unless a note says otherwise. A hybrid gives the oxide the widest gap of these, and is the least suited to the metal. The learned potential PET-MAD relaxed 13 starts at this site. r²SCAN relaxed 3 of the resulting forms, and then the lowest with its ions moved as for a higher and a lower charge. HSE06 began from r²SCAN's lowest, from any near rival of another charge, and with those moves if a level lay near the Fermi level. Before r²SCAN's lowest form was chosen, another learned potential relaxed 64 distortions of the best so far, which gave no new form to try. The lattice is the clean stack's. Every formation energy includes r²SCAN's step to a 4×4×1 mesh, which is −0.03 eV. The oxide's band edges are its bulk's in the same functional, lined up by the potential at its inner atoms. A glass's lie in the tails of its bands. The cell is neutral, so any charge on the defect comes from the electrodes, whose Fermi level sets it. Every value is for this cell's 10.5 × 10¹³ defects per cm², with no correction to a lone defect. Inside the oxide that density favours smaller charges, lowers a positive defect's levels and raises a negative one's. No value has vibrations or temperature.", "known_errors": "Against 10 measured barriers for electrons, in stacks with stoichiometric interfaces, HSE06 was 1.34 eV off on average (42% of their size), mostly too low. That failed our check, as it did no better between like cases than predicting no change. Against 8 measured barriers for electrons, in stacks with oxidised interfaces, HSE06 was 0.80 eV off on average (25% of their size), mostly too low. That failed our check, as it did no better between like cases than predicting no change. A defect's shift of the barrier had the measured sign in 9 of 9 cases in HSE06, as a median over sites, though 7 of those medians were under 0.1 eV. No formation energy or size of a shift was checked. Where this model's barriers differ from a real gate's, a defect inside the oxide can take another charge there, and its energy differs by about its charge times that. In r²SCAN, doubling the cell's area (at one k-point) lowered the formation energies of charged defects inside the oxide by 0.07 to 0.21 eV in HfO₂ (four cases, averaging 3.5% of their mean size) and by 0.4 to 0.5 eV in SiO₂ (three, 23%). It moved two in amorphous Al₂O₃ by −0.1 and +0.7 eV, the second of which had rebuilt the small cell's glass, and two at an interface by up to 0.06 eV. A harder search, from other random starts, agreed within 0.02 eV in 22 of 23 sampled cases, and lowered one O vacancy in a glass by 1.4 eV (23%). Both used only PET-MAD. Further starts from another learned potential lowered 5 of 50 cases by over 0.1 eV, by a median of 0.4 eV (19%) and up to 4.8, and the method says whether this case had those. No search annealed, so a lower form can still be missed, above all in a glass.", "notes": ["In HSE06 and r²SCAN the bonding also changed over 5 Å from the defect (Ru64–O114, Hf138–O170 and O142–Hf197), which is particular to this model, and the bands' shifts include that dipole.", "With a free spin HSE06 makes a false magnet of this electrode (0.26 μB on its average atom), so its values here have no spin.", "In LAK the spins of far atoms differ from the clean stack's, which adds noise to that energy.", "So the bands' shifts may include about that much of the stack's own rearrangement."], "conventions": "A formation energy exchanges atoms with double hcp La and hcp Hf. A solid element has its r²SCAN structure and no spin, and a hybrid's energy for a metal is a doubtful zero. Edges and peaks count from the Fermi level, and the near atoms' places from the defect, with z rising through the oxide from interface 1 to 2. The barrier runs from the Fermi level to the oxide's conduction edge, and HSE06's is for its own relaxed stack. The bands' shift fades towards a far electrode because the two are shorted. A peak is one in the density of Kohn–Sham states on the oxide's atoms near the defect, between −5 and +2.8 eV, and isn't a charge transition level. An orbital of both spins that lay wholly on those atoms would count as two states. The defect's charge state counts from the clean site, and is inferred from the count of electrons, the spin and the electrode's gain of Bader electrons, where those agree. Other charge states are given if they were found within 0.7 eV in r²SCAN, or 0.35 in HSE06. The electrode's gain is a tenth to four fifths of the charge, since the oxide's polarisation offsets part of it, and its outer layer can take part.", "the_site_in_the_clean_stack_in_r²SCAN": [{"atom": "Hf85", "bonds_angstrom": ["O 2.07", "O 2.08", "O 2.11", "O 2.17", "O 2.18", "O 2.33", "O 2.62"], "bader_charge": 2.73}], "formation_energy_eV": {"LAK": -0.5, "r²SCAN": -0.85}, "inferred_charge_state": {"HSE06": "−1", "LAK": "−1", "r²SCAN": "−1"}, "electron_barrier_of_the_clean_interface_eV": {"HSE06": 2.63, "LAK": 2.25, "r²SCAN": 2.17}, "agreement_of_the_functionals": {"formation_energy": "the same sign in all, with a spread of 0.63 eV, or 76% of its mean size"}, "relaxed_structure": {"HSE06": {"bonds_angstrom": {"La205": {"O161": 2.36, "O131": 2.37, "O140": 2.42, "O105": 2.42, "O175": 2.59, "O177": 2.63, "O99": 2.8}}, "new_bonds_between_host_atoms_angstrom": {"Ru64–O114": 2.19, "O116–Hf124": 2.35, "Hf124–O204": 2.12, "O131–Hf193": 2.29, "O161–Hf174": 2.41}, "broken_bonds_angstrom": {"O88–Hf124": 3.77, "O97–Hf193": 3.2, "O112–Hf124": 3.32, "O116–Hf144": 2.94, "Hf138–O170": 2.87, "Hf150–O191": 2.88}, "largest_move_of_a_host_atom_angstrom": {"within 5 Å": 1.16, "beyond": 0.51}, "near_atoms_angstrom": {"La205": [0.0, 0.0, 0.0], "O161": [-0.81, -2.2, 0.19], "O131": [2.36, -0.24, 0.12], "O140": [0.92, 1.22, -1.87], "O105": [-1.07, 2.17, -0.22], "O175": [-2.5, 0.12, 0.68], "O177": [-0.49, -0.45, 2.54], "O99": [-1.21, -0.25, -2.51], "O190": [1.18, -2.19, -2.04], "O123": [1.96, 2.82, -0.18], "Hf160": [-3.02, 1.47, -0.83], "Hf87": [2.97, 1.36, -1.16], "Hf185": [0.25, 3.19, -1.44], "Hf148": [-0.51, -2.73, 2.27], "Hf174": [-3.16, -1.74, 0.01], "O130": [0.35, 2.83, 2.21], "O128": [2.32, -2.93, 0.29]}}, "r²SCAN": {"bonds_angstrom": {"La205": {"O161": 2.36, "O131": 2.37, "O140": 2.42, "O105": 2.44, "O175": 2.6, "O177": 2.62, "O99": 2.72}}, "new_bonds_between_host_atoms_angstrom": {"Ru64–O114": 2.26, "O116–Hf124": 2.37, "Hf124–O204": 2.12, "O131–Hf193": 2.3, "O161–Hf174": 2.41}, "broken_bonds_angstrom": {"O88–Hf124": 3.74, "O97–Hf193": 3.14, "O112–Hf124": 3.24, "Hf115–O178": 2.85, "O116–Hf144": 2.89, "O142–Hf197": 2.9, "Hf150–O191": 2.85}, "largest_move_of_a_host_atom_angstrom": {"within 5 Å": 1.14, "beyond": 0.45}}}, "other_minima_without_the_electronic_search": {"r²SCAN": [{"eV_higher": 0.19, "bonded_to": "seven O"}]}, "electrons": {"HSE06": {"oxide_edges_nearest_the_defect_in_the_clean_stack_eV": {"valence": -3.1, "conduction": 2.45}, "those_edges_as_the_layer_of_defects_shifts_them_eV": {"valence": -2.77, "conduction": 2.79}, "peaks_that_it_adds_in_that_gap": [{"eV": 2.75, "state": "empty", "states_on_the_near_atoms": 0.4, "mostly_on": ["La205", "Hf148", "Hf160", "O177"]}], "bader_electrons_gained_by_the_electrode": -0.4, "bader_charges": {"La205": 2.24, "O161": -1.42, "O131": -1.41, "O140": -1.39, "O105": -1.4, "O175": -1.39, "O177": -1.4}, "their_changes_from_the_clean_stack": {"O161": -0.02, "O131": -0.01, "O140": -0.02, "O105": -0.01, "O175": 0.0, "O177": 0.0}, "shift_of_the_oxide's_bands_eV_by_distance_from_that_interface": {"4 Å": 0.06, "6 Å": 0.12, "9 Å": 0.33, "13 Å": 0.28, "15 Å": 0.12}}, "LAK": {"oxide_edges_nearest_the_defect_in_the_clean_stack_eV": {"valence": -2.5, "conduction": 2.09}, "those_edges_as_the_layer_of_defects_shifts_them_eV": {"valence": -2.16, "conduction": 2.43}, "peaks_that_it_adds_in_that_gap": "none found", "bader_electrons_gained_by_the_electrode": -0.4, "bader_charges": {"La205": 2.21, "O161": -1.41, "O131": -1.41, "O140": -1.4, "O105": -1.4, "O175": -1.39, "O177": -1.4}, "their_changes_from_the_clean_stack": {"O161": -0.02, "O131": -0.01, "O140": -0.01, "O105": 0.0, "O175": 0.0, "O177": 0.0}, "spin_on_the_near_atoms_muB": 0.0, "shift_of_the_oxide's_bands_eV_by_distance_from_that_interface": {"4 Å": 0.05, "6 Å": 0.13, "9 Å": 0.34, "13 Å": 0.25, "15 Å": 0.12}}, "r²SCAN": {"oxide_edges_nearest_the_defect_in_the_clean_stack_eV": {"valence": -2.42, "conduction": 2.02}, "those_edges_as_the_layer_of_defects_shifts_them_eV": {"valence": -2.1, "conduction": 2.34}, "peaks_that_it_adds_in_that_gap": "none found", "bader_electrons_gained_by_the_electrode": -0.38, "bader_charges": {"La205": 2.19, "O161": -1.39, "O131": -1.39, "O140": -1.37, "O105": -1.37, "O175": -1.37, "O177": -1.38}, "their_changes_from_the_clean_stack": {"O161": -0.02, "O131": -0.01, "O140": -0.01, "O105": 0.0, "O175": 0.0, "O177": 0.0}, "spin_on_the_near_atoms_muB": 0.0, "shift_of_the_oxide's_bands_eV_by_distance_from_that_interface": {"4 Å": 0.06, "6 Å": 0.13, "9 Å": 0.32, "13 Å": 0.24, "15 Å": 0.12}}}, "run_times": ["search of the defect's forms with the learned potential PET-MAD (204 atoms): 328 s on 16 vCPUs (AMD EPYC).", "relaxation with r²SCAN, 7 runs (204 atoms): 102 to 939 s each on 16 vCPUs (AMD EPYC, Intel Xeon).", "single point with r²SCAN, 4 runs (204 atoms): 307 to 1,289 s each on 16 vCPUs (AMD EPYC).", "relaxations with a learned potential, and not DFT (204 atoms): 14 s on one shared H100.", "single point with HSE06, 4 runs (204 atoms): 61 to 1,235 s each on one H200.", "relaxation with HSE06 (204 atoms): 37 s on one H100.", "relaxation with HSE06, 2 runs (204 atoms): 29 to 39 s each on one H200.", "single point with LAK, 2 runs (204 atoms): 4,237 to 6,884 s each on 16 vCPUs (AMD EPYC)."]}